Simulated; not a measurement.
{"series": "added H (1/4 for each (1×1) cell), on bare (0001) faces of the class: layered", "what_changes": "the material, and with it the slab's cell and thickness", "about": "These values are gathered from the members' own records, and the series may have further members that aren't given here. A pair of members is compared in the methods that have both. The methods disagree on it if two put it in opposite orders, each by more than any stated margin, and it's otherwise too close to tell if one is within that margin. Signs are counted likewise. A percentage is null where the mean size is within the margin. Agreement between methods doesn't show that they're right.", "quantities": [{"quantity": "the mean energy of 1/2 H₂(g) → H(surface), in eV", "methods_and_checks": ["r²SCAN+rVV10, on the lowest structures that a search on learned potentials and DFT's relaxations found. A mean or a change counts from the starting surface. RPBE, rev-vdW-DF2 and HSE06 are single points on the r²SCAN+rVV10 structures and lattice, and of those only rev-vdW-DF2 has dispersion. The cell keeps the untreated lattice, so a modified layer can be strained. Energies have no zero-point, thermal or spin–orbit terms, and none is a barrier. These values haven't been checked against measurements."], "members": [{"member": "a monolayer of MoS₂, at 2.9 per nm²", "note": "Back bonds broken in the cell: 3. Added atoms that lie beneath a neighbour: 0. New bonds among the surface's own atoms: 1 S–S. DFT also reached a lower structure, which doesn't count, as H₂S had come off it. The lowest that doesn't count lies 0.74 eV a cell below this one (17% of the first reaction's size).", "r²SCAN+rVV10": 1.09, "RPBE": 1.16, "rev-vdW-DF2": 1.08, "HSE06": 1.08}, {"member": "a monolayer of WS₂, at 2.9 per nm²", "note": "Back bonds broken in the cell: 3. Added atoms that lie beneath a neighbour: 0. New bonds among the surface's own atoms: 1 S–S.", "r²SCAN+rVV10": 1.19, "RPBE": 1.26, "rev-vdW-DF2": 1.18, "HSE06": 1.21}], "agreement": {"margin": 0.03, "all methods": {"on_each_member's_sign": {"agree": 2, "disagree": 0}, "on_each_pair's_order": {"agree": 1, "disagree": 0}}, "RPBE against r²SCAN+rVV10": {"on_each_member's_sign": {"agree": 2, "disagree": 0}, "on_each_pair's_order": {"agree": 1, "disagree": 0}, "mean_difference": 0.07, "mean_absolute_difference_as_percent_of_the_mean_size": 6.1, "mean_absolute_difference_in_changes_between_members_as_percent_of_their_mean_size": 0.0}, "rev-vdW-DF2 against r²SCAN+rVV10": {"on_each_member's_sign": {"agree": 2, "disagree": 0}, "on_each_pair's_order": {"agree": 1, "disagree": 0}, "mean_difference": -0.01, "mean_absolute_difference_as_percent_of_the_mean_size": 0.9, "mean_absolute_difference_in_changes_between_members_as_percent_of_their_mean_size": 0.0}, "HSE06 against r²SCAN+rVV10": {"on_each_member's_sign": {"agree": 2, "disagree": 0}, "on_each_pair's_order": {"agree": 1, "disagree": 0}, "mean_difference": 0.005, "mean_absolute_difference_as_percent_of_the_mean_size": 1.3, "mean_absolute_difference_in_changes_between_members_as_percent_of_their_mean_size": 30.0}}}, {"quantity": "the rise of the vacuum level over the slab's inside, in eV", "methods_and_checks": ["r²SCAN+rVV10, on the lowest structures that a search on learned potentials and DFT's relaxations found. A mean or a change counts from the starting surface. RPBE, rev-vdW-DF2 and HSE06 are single points on the r²SCAN+rVV10 structures and lattice, and of those only rev-vdW-DF2 has dispersion. The cell keeps the untreated lattice, so a modified layer can be strained. Energies have no zero-point, thermal or spin–orbit terms, and none is a barrier. These values haven't been checked against measurements. A rebuilt layer's shift of levels depends on the structure that its search ended in, which all the methods share. In 76 such layers a second search moved it by a mean 22% (0.24 eV) in r²SCAN+rVV10, and by up to 2 eV, with a change of sign. It moved 78 plain overlayers' shifts by a mean 4%, and seven of those by 0.05 to 0.5 eV."], "members": [{"member": "a monolayer of MoS₂, at 2.9 per nm²", "r²SCAN+rVV10": -0.43, "RPBE": -0.39, "rev-vdW-DF2": -0.41, "HSE06": -0.44}, {"member": "a monolayer of WS₂, at 2.9 per nm²", "r²SCAN+rVV10": -0.41, "RPBE": -0.37, "rev-vdW-DF2": -0.39, "HSE06": -0.43}], "agreement": {"margin": 0.03, "all methods": {"on_each_member's_sign": {"agree": 2, "disagree": 0}, "on_each_pair's_order": {"agree": 0, "disagree": 0, "too_close_to_tell": 1}}, "RPBE against r²SCAN+rVV10": {"on_each_member's_sign": {"agree": 2, "disagree": 0}, "on_each_pair's_order": {"agree": 0, "disagree": 0, "too_close_to_tell": 1}, "mean_difference": 0.04, "mean_absolute_difference_as_percent_of_the_mean_size": 9.5, "mean_absolute_difference_in_changes_between_members_as_percent_of_their_mean_size": null}, "rev-vdW-DF2 against r²SCAN+rVV10": {"on_each_member's_sign": {"agree": 2, "disagree": 0}, "on_each_pair's_order": {"agree": 0, "disagree": 0, "too_close_to_tell": 1}, "mean_difference": 0.02, "mean_absolute_difference_as_percent_of_the_mean_size": 4.8, "mean_absolute_difference_in_changes_between_members_as_percent_of_their_mean_size": null}, "HSE06 against r²SCAN+rVV10": {"on_each_member's_sign": {"agree": 2, "disagree": 0}, "on_each_pair's_order": {"agree": 0, "disagree": 0, "too_close_to_tell": 1}, "mean_difference": -0.015, "mean_absolute_difference_as_percent_of_the_mean_size": 3.6, "mean_absolute_difference_in_changes_between_members_as_percent_of_their_mean_size": null}}}]}